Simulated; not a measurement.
{"series": "Fluorite oxides with 4 Ti on cation sites, in a cell of 32 formula units, as a (111) film at +2% strain", "what_changes": "the host", "about": "These values are gathered from the members' own records, and the series may have further members that aren't given here. A pair of members is compared in the methods that have both. The methods disagree on it if two put it in opposite orders, each by more than any stated margin, and it's otherwise too close to tell if one is within that margin. Signs are counted likewise. A percentage is null where the mean size is within the margin. Agreement between methods doesn't show that they're right.", "quantities": [{"quantity": "the monoclinic (P2₁/c) phase's energy over that of the polar phase in the film's named orientation, in meV per formula unit"}, {"quantity": "the tetragonal (P4₂/nmc) phase's energy over that of the polar phase in the film's named orientation, in meV per formula unit"}, {"quantity": "the best-oriented polar phase's energy over that of the polar phase in the film's named orientation, in meV per formula unit"}, {"quantity": "the polar phase's gap, in eV", "methods_and_checks": ["DFT, from structures that the learned potential PET-MAD proposed. Each semilocal functional has its own relaxations, and any other method is a single point on those of r²SCAN+rVV10. A film is a bulk cell, strained from its own composition's stress-free polar phase. The gap counts a defect's level. The nearest checks against measurements follow. The HSE06 gap, against a film of Hf0.5Zr0.5O2: 6% too high on 1 value (mark 10%). This met our marks."], "members": [{"member": "Hf0.5Zr0.5O2"}, {"member": "HfO2"}, {"member": "ZrO2", "note": "Its own record lists a doubt. The cell that is listed as the polar phase is strongly distorted, and lies 25% of the way to the tetragonal phase."}], "agreement": {"margin": 0.03, "all methods": {"on_each_member's_sign": {"agree": 3, "disagree": 0}, "on_each_pair's_order": {"agree": 1, "disagree": 0, "too_close_to_tell": 2}}}}, {"quantity": "the barrier to uniform reversal by the tetragonal structure, in meV per formula unit"}, {"quantity": "the barrier to uniform reversal across the cation planes, in meV per formula unit"}, {"quantity": "the barrier on the lowest free path found, in meV per formula unit"}, {"quantity": "the polarisation that reverses by the tetragonal structure, in μC/cm²", "methods_and_checks": ["DFT, from structures that the learned potential PET-MAD proposed. Each semilocal functional has its own relaxations, and any other method is a single point on those of r²SCAN+rVV10. A film is a bulk cell, strained from its own composition's stress-free polar phase. The nearest checks against measurements follow, for r²SCAN+rVV10. The polarisation by the tetragonal route, against spontaneous ones inferred from Y-doped HfO2 films: 12% off on 3 values (mark 20%). This met our marks. That polarisation, against √3 times the remanent one of (111) HfO2 films with Ce, Y or Zr: 2.1 times as large on 5 values (mark 20%); the changes are 46% off; 2 of 2 go the right way. This missed our marks. A remanent value counts only the part of a film that is polar and switches."], "members": [{"member": "Hf0.5Zr0.5O2"}, {"member": "HfO2"}, {"member": "ZrO2", "note": "Its own record lists a doubt. The cell that is listed as the polar phase is strongly distorted, and lies 25% of the way to the tetragonal phase."}]}, {"quantity": "the polarisation that reverses across the cation planes, in μC/cm²", "methods_and_checks": ["DFT, from structures that the learned potential PET-MAD proposed. Each semilocal functional has its own relaxations, and any other method is a single point on those of r²SCAN+rVV10. A film is a bulk cell, strained from its own composition's stress-free polar phase. The nearest checks against measurements follow, for r²SCAN+rVV10. The polarisation by the tetragonal route, against spontaneous ones inferred from Y-doped HfO2 films: 12% off on 3 values (mark 20%). This met our marks. That polarisation, against √3 times the remanent one of (111) HfO2 films with Ce, Y or Zr: 2.1 times as large on 5 values (mark 20%); the changes are 46% off; 2 of 2 go the right way. This missed our marks. A remanent value counts only the part of a film that is polar and switches."], "members": [{"member": "Hf0.5Zr0.5O2"}, {"member": "HfO2", "note": "Its own record lists a doubt. In r²SCAN, the reversed state of the route across the cation planes distorted past our own limits for counting it as that phase, or changed its variant."}, {"member": "ZrO2", "note": "Its own record lists a doubt. The cell that is listed as the polar phase is strongly distorted, and lies 25% of the way to the tetragonal phase. In r²SCAN, the reversed state of the route across the cation planes distorted past our own limits for counting it as that phase, or changed its variant."}]}]}